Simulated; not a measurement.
{"formula": "La2Ir2In", "space_group": "C2/c", "property": "relaxed structure and formation energy", "method": {"name": "r²SCAN", "program": "our DFT code", "known_error": "On alloys and other crystals with few anions or none in our tests, it missed measured formation enthalpies by 0.05 eV per atom and volumes by 1.5% on average. Its competing phases and elements may have used one too. Put on one zero, their energies agreed within 0.13 meV per atom in nine of ten, but about one magnetic run in fifty ended in another state."}, "notes": ["A learned potential took the relaxation's first steps, and DFT finished it. No distortion of lower symmetry was looked for, except any that an order of spins or orbitals brings, so the crystal may be unstable against one.", "The values with spin–orbit coupling rest on a further run, with no atom moved. All the others leave it out. In our tests on six compounds, our DFT code and VASP differed by 0.01 eV per atom on average in the coupling's effect on the formation energy.", "The hull is built from a list of measured and predicted phases of these elements, in the same method. Most of those were relaxed by a learned potential and then loosely by DFT, which in a few left the potential's cell as it was.", "In our tests the cohesive energies of 22 transition metals missed by 0.4 eV per atom on average, and a compound carries its elements' errors in proportion.", "The states at the Fermi level are averaged over about 0.1 eV.", "The formation energy is relative to double hcp La, fcc Ir and tetragonal In."], "structure": {"cell": {"a": 10.3, "b": 5.786, "c": 8.265, "beta": 104.47}, "sites": [["La", "8f", 0.1439, 0.1671, 0.1471], ["Ir", "8f", 0.1421, 0.3598, 0.4999], ["In", "4e", 0, 0.6548, 0.25]], "relaxed_in": "r²SCAN", "before_relaxation": {"source": "a calculated one from the Alexandria database", "space_group": "C2/c", "cell": {"a": 10.375, "b": 5.768, "c": 8.329, "beta": 105.4}, "sites": [["La", "8f", 0.1445, 0.1626, 0.1474], ["Ir", "8f", 0.1415, 0.3567, 0.5049], ["In", "4e", 0, 0.6532, 0.25]]}}, "values": {"formation_energy_eV_per_atom": -0.785, "energy_above_hull_meV_per_atom": 0, "cohesive_energy_eV_per_atom": 5.69, "band_gap_eV": 0.0, "states_at_fermi_level_per_eV_per_atom": 0.58, "unenhanced_sommerfeld_coefficient_mJ_per_K2_per_mol_of_atoms": 1.38, "density_g_per_cm3": 10.82, "volume_Å3_per_atom": 23.85, "magnetic_order": "none", "formation_energy_with_spin_orbit_eV_per_atom": -0.775, "band_gap_with_spin_orbit_eV": 0.0, "states_at_fermi_level_with_spin_orbit_per_eV_per_atom": 0.53, "dimensions_of_bonding": 3, "is_polar": false, "nearest_neighbours_Å": {"Ir–Ir": 2.56, "Ir–In": 2.8, "La–Ir": 2.99}, "neighbours": {"La": "6 Ir at 2.99 to 3.29 Å, 4 In at 3.39 to 3.55 Å and 5 La (3 at 3.77, 1 at 3.78 and 1 at 3.85 Å)", "Ir": "1 Ir at 2.56 Å, 2 In at 2.80 and 2.82 Å and 6 La at 2.99 to 3.29 Å", "In": "4 Ir (2 at 2.80 and 2 at 2.82 Å) and 8 La at 3.39 to 3.55 Å"}, "lowest_mixture_of_other_formulas": [{"formula": "LaIrIn", "space_group": "Pnma", "share_of_atoms": 0.6, "formation_energy_eV_per_atom": -0.775, "structure_is_from": "Alexandria"}, {"formula": "LaIr", "space_group": "P6_3/mmc", "share_of_atoms": 0.4, "formation_energy_eV_per_atom": -0.8, "structure_is_from": "Alexandria"}], "energy_above_that_mixture_meV_per_atom": 0}, "notes_on_the_results": {"notes": ["Another structure of this formula, one built by analogy in space group P4/mbm, lies 77 meV per atom above the crystal.", "No lower state came from starting with parallel or opposed spins."]}, "run_times": {"relaxation_and_ground_state": ["The learned potential PET-MAD, first guess at the structure, which DFT may not use (10 atoms): 15 s on 4 vCPUs (AMD EPYC).", "Our DFT code, r²SCAN single point, 2 runs (10 atoms): 17 s (144 k-points, light settings) and 27 s (48 k-points, spin-polarised) on 4 vCPUs (AMD EPYC).", "Our DFT code, r²SCAN single point, 9 runs: from 10 s (10 atoms, 144 k-points, spin-polarised, light settings) to 24 s (10 atoms, 405 k-points) on 16 vCPUs (AMD EPYC), summing to 2.4 min.", "Our DFT code, r²SCAN relaxation (10 atoms, 192 k-points, 9 steps): 28 s on 16 vCPUs (AMD EPYC).", "Our DFT code, r²SCAN single point with band energies (10 atoms, 200 k-points, bands at 297 k-points): 27 s on 16 vCPUs (AMD EPYC).", "Our DFT code, r²SCAN single point with density of states (10 atoms, 75 k-points, 600-point k-mesh for the density of states): 11 s on 16 vCPUs (AMD EPYC).", "Our DFT code, r²SCAN+SOC single point with density of states (10 atoms, 75 k-points, 600-point k-mesh for the density of states): 49 s on 16 vCPUs (AMD EPYC).", "Together these used 72 vCPU-minutes."]}}